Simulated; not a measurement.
{"formula": "K2Na3P3O10", "space_group": "C2/c", "property": "effective masses", "method": {"name": "r²SCAN without spin–orbit coupling or phonons, as the bare bands' conductivity masses, averaged over each edge's carriers at 300 K", "program": "The DFT code and BoltzTraP2 26.3.1", "known_error": "We have no test on bands as narrow as its holes', whose masses depend strongly on the functional, and whose real carriers often hop as small polarons, while in our tests the electrons' masses of 12 semiconductors were 8% off HSE06's."}, "notes": ["A carrier's mass is the harmonic mean over directions.", "The distance to the next band is the least at one k-point, among the states within 0.1 eV of the edge.", "Values are capped at 50 mₑ. A heavier mass is only rough, and the interpolation's noise can make it far too light.", "The remaining notes are on the crystal's structure and ground state.", "The gap in r²SCAN is typically 20 to 30% too narrow, by our tests."], "structure": {"cell": {"a": 9.813, "b": 5.587, "c": 18.608, "beta": 96.16}, "sites": [["K", "8f", 0.0946, 0.2235, 0.5774], ["Na", "4c", 0.25, 0.25, 0], ["Na", "8f", 0.2193, 0.1885, 0.8297], ["P", "4e", 0, 0.4044, 0.25], ["P", "8f", 0.0677, 0.2743, 0.399], ["O", "8f", 0.0457, 0.211, 0.3116], ["O", "8f", 0.0749, 0.2817, 0.0768], ["O", "8f", 0.1218, 0.4562, 0.7308], ["O", "8f", 0.1429, 0.4888, 0.9054], ["O", "8f", 0.1516, 0.062, 0.4288]], "relaxed_in": "r²SCAN", "starting_structure": "a measured one from the Crystallography Open Database"}, "values": {"electron_mass_mₑ": 0.57, "electron_masses_by_direction_mₑ": {"at 7° from the normal to the ab plane": 0.56, "across that direction": 0.58}, "electron_density_of_states_mass_mₑ": 0.56, "effective_density_of_conduction_states_at_300_K_per_cm3": 1.1e+19, "conduction_bottom_at": "Γ", "distance_to_the_next_conduction_band_eV": 0.22, "hole_mass_mₑ": 3.2, "hole_masses_by_direction_mₑ": {"along b": 2.1, "along a": 2.2, "normal to the ab plane": "over 50"}, "hole_density_of_states_mass_mₑ": 4.5, "effective_density_of_valence_states_at_300_K_per_cm3": 2.4e+20, "valence_top_at": "Γ", "distance_to_the_next_valence_band_eV": 0.0}, "ground_state": {"method": "r²SCAN", "program": "dft", "energy_above_hull_meV_per_atom": 0, "magnetic_order": "none"}, "notes_on_the_results": {"notes": ["Holes, whose edge lies at Γ: 2.12 mₑ along b, 2.16 along a and 2000 normal to the ab plane, with a harmonic mean of 3.21. Their density-of-states mass, with all bands and valleys, is 4.49 mₑ. Two bands meet at the edge."]}, "run_times": {"this_property": ["r²SCAN single point with band energies, 6 runs (36 atoms, 24 k-points): from 14 s (bands at 39 k-points) to 47 s (bands at 320 k-points) on 16 vCPUs (AMD EPYC), summing to 3.0 min.", "BoltzTraP2, band interpolation and Boltzmann transport (36 atoms, 6 bands, 374 irreducible k-points): 13 s on 4 vCPUs (Intel Xeon).", "Together these used 48 vCPU-minutes."]}}